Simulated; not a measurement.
{"formula": "VFeSb", "space_group": "F-43m", "property": "shifts of the vibrations at Γ with pressure", "method": {"name": "harmonic modes at Γ, from force constants by displacements in r²SCAN, in cells with 2% less and more volume, with the shape and atoms relaxed, in the same magnetic order", "program": "The DFT code, with our own scripts for the modes and their slopes", "known_error": "In our only test on a metal, Sb, the slope was nearly twice the measured one, while in 14 insulators without moments, half of 62 measured slopes, all under 10 cm⁻¹ per GPa, were met within 0.4."}, "notes": ["A Grüneisen parameter is −d ln ν/d ln V, and a slope is that times the frequency over the bulk modulus, both at zero pressure and 0 K.", "In our tests on 20 non-magnetic metals in r²SCAN, 1.5 times the k-points along each axis changed the highest line's Grüneisen parameter by 3% or less in 18, and by 10 and 14% in the other two.", "In our tests, two codes' Grüneisen parameters differed by up to 0.15 for lines above 170 cm⁻¹, and mostly by up to 0.4 for those from 90 to 150, and none under 90 was compared.", "The k-points can move a metal's low modes far: in our tests a denser mesh raised one by half in one metal, and made a large imaginary one real in another.", "The values leave out spin–orbit coupling.", "The remaining notes are on the crystal's structure and ground state.", "r²SCAN puts the magnetic metals Cr, Fe and Co too low in energy beside many of their compounds, so one that has been made can seem unstable, most of all where that element is among its competing phases.", "r²SCAN can give a metal moments that are too large, or that the real one lacks, and can choose the wrong order.", "r²SCAN's large moments on V made several metals' volumes over 5% too large in our tests."], "caution": "Some of these results are doubtful; see the notes after them.", "values": {"highest_mode_slope_cm-1_per_GPa": 7.6, "highest_mode_gruneisen_parameter": 1.91, "least_gruneisen_parameter_of_modes_from_50_cm-1": 1.91, "modes": [{"frequency_cm-1": 182, "symmetry": "T2", "allowed_in": "Raman and infrared", "gruneisen_parameter": 3.45, "slope_cm-1_per_GPa": 10.1, "kinetic_energy_and_motion": "V 77%"}, {"frequency_cm-1": 247, "symmetry": "T2", "allowed_in": "Raman and infrared", "gruneisen_parameter": 1.91, "slope_cm-1_per_GPa": 7.6, "kinetic_energy_and_motion": "Fe 63%, Sb 36%; stretches Fe–Sb"}], "bulk_modulus_GPa": 62}, "structure": {"cell": {"a": 5.856}, "sites": [["V", "4a", 0, 0, 0], ["Fe", "4c", 0.25, 0.25, 0.25], ["Sb", "4b", 0.5, 0.5, 0.5]], "relaxed_in": "r²SCAN", "starting_structure": "a calculated one from the Materials Project"}, "ground_state": {"method": "r²SCAN", "program": "dft", "energy_above_hull_meV_per_atom": 66, "magnetic_order": "ferrimagnetic"}, "notes_on_the_results": {"notes": ["If it's really a metal, free electrons largely hide the infrared lines.", "A separate calculation of its harmonic spectrum, by frozen waves, found no imaginary mode at its own wavevectors.", "The remaining notes are on the crystal's structure and ground state.", "Learned potentials relaxed some other structures of this formula and put them higher, and DFT didn't calculate them, so one may still be lower."]}, "run_times": {"this_property": ["r²SCAN relaxation in a fixed cell, 3 runs (3 atoms, 16×16×16 k-mesh, spin-polarised, 1 step): 7 to 9 s each on 16 vCPUs (AMD EPYC), summing to 25 s.", "r²SCAN finite-difference Γ-point phonons with their ground state, 3 runs (3 atoms, 16×16×16 k-mesh, spin-polarised): 89 s to 2.0 min each on 16 vCPUs (AMD EPYC), summing to 5.2 min.", "Together these used 89 vCPU-minutes."]}}